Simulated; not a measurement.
{"formula": "CuTiF6", "space_group": "I4/mmm", "property": "magnetic ordering temperature, exchange couplings and magnons", "method": {"name": "r²SCAN+U (U = 3 eV on Cu and 1.4 eV on Ti) fit to collinear orders' energies, with a classical Monte Carlo", "program": "The DFT code and UppASD 6.0.2", "known_error": "Our tests had too few crystals with such spins to give its error."}, "notes": ["These values belong to the calculated collinear order, which may well not be the real one, and another order would have others.", "The couplings are from the energies of collinear orders, with the relaxed crystal held. 15 runs were made, in cells of up to 32 atoms. The k-meshes have 21 to 42 points.", "The Curie–Weiss temperature is much rougher than an ordering temperature, and can have the wrong sign where couplings compete.", "With the same couplings, quantum spins S would have mean-field and Curie–Weiss temperatures (S + 1)/S times as large as these classical ones.", "With a U the couplings and magnons may still be too strong. Classical spins order too low, which can hide that in the temperature.", "The remaining notes are on the crystal's structure and ground state.", "In our tests on five chlorides and bromides, the gap in r²SCAN with a U was up to 1.5 eV too narrow. We have tested no fluoride, whose gap may be several eV too narrow.", "r²SCAN+U can choose the wrong magnetic order, or give one to a crystal that really has none.", "With a U, an order of the d orbitals can distort a crystal far more than it really does."], "caution": "Some of these results are doubtful; see the notes after them.", "structure": {"cell": {"a": 5.545, "c": 7.572}, "sites": [["Cu", "2a", 0, 0, 0], ["Ti", "2b", 0, 0, 0.5], ["F", "4e", 0, 0, 0.2495], ["F", "8h", 0.263, 0.263, 0]], "relaxed_in": "r²SCAN+U (U = 3 eV on Cu and 1.4 eV on Ti)", "starting_structure": "a calculated one from the Alexandria database"}, "values": {"neel_temperature_K": null}, "ground_state": {"method": "r²SCAN+U", "program": "dft", "energy_above_hull_meV_per_atom": 13, "magnetic_order": "antiferromagnetic"}, "notes_on_the_results": {"notes": ["Without a U, this fit gave KCuF₃ five times its measured temperature, so with spins on Cu none of the figures below is given as a value.", "They are fitted to E = −Σ J e·e over pairs of unit vectors, so a positive J favours parallel spins. There are 6 couplings, out to 9.4 Å, which take in those of longer bonds. Of the couplings, 1 is too small to tell from none, and taken as none. The fit has no separate term for 3 bonds within that reach, the shortest at 7.84 Å, so their couplings are either missing or taken in by others. The fit misses the energies by 0.00 meV per spin, where those energies span 1.7 meV per spin. The spins are Cu 1.0 μB, by the orders' net moments.", "The chief couplings in meV, each with the first atom's number of such neighbours and how their spins lie: Cu–Cu −0.01 (8 at 5.45 Å, half opposed), −0.01 (4 at 5.54 Å, half opposed), −0.81 (2 at 7.57 Å, opposed).", "All of one atom's couplings add up to: Cu +1.61 meV. In such a sum each counts as positive where it favours this order. In the model, parallel spins lie 1.7 meV per spin above this order, with the structure held.", "Cooled in UppASD, the model ends in a spiral or canted state, 0.01 meV per spin below this order. That gain is 1.9% of the cooled state's energy. In that state the Cu–Cu pairs at 5.45 Å that are opposed in this order have a mean cosine of 0.00, and the Cu–Cu pairs at 5.45 Å that are parallel in this order have a mean cosine of 0.00.", "In a classical Monte Carlo (UppASD) the cooled state orders at 1.2 K, against 6.4 K in mean field. That state isn't the collinear order that was calculated. Its couplings of over a twentieth of the strongest join the spins only into chains. The Monte Carlo's figure then rests on what little holds the order together, and on the shape of the sample that was simulated, so it isn't given as a value. Whether and where the real crystal orders would also depend on quantum fluctuations and on the anisotropy, which is left out. The Curie–Weiss temperature is −6.7 K for these classical spins.", "The remaining notes are on the crystal's structure and ground state.", "The crystal's relaxation began in space group Fm-3m with 8 atoms in the primitive cell, and didn't keep that symmetry.", "The crystal lies 13 meV per atom above another structure of this formula, one built by analogy in space group P-1."]}, "run_times": {"this_property": ["r²SCAN+U single point, 4 runs (spin-polarised): from 26 s (16 atoms, 42 k-points) to 46 s (32 atoms, 24 k-points) on 4 vCPUs (AMD EPYC), summing to 2.4 min.", "r²SCAN+U single point, 11 runs (32 atoms, spin-polarised): from 12 s (21 k-points) to 23 s (24 k-points) on 16 vCPUs, summing to 3.0 min.", "UppASD, classical Heisenberg Monte Carlo temperature scan with the model's ground state (2 spins and 14 couplings per cell, supercells of some thousands of spins): 24 s on 16 vCPUs (AMD EPYC).", "Together these used 63 vCPU-minutes."]}}